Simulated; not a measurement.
{"formula": "Sc2IrPdAl4", "space_group": "Amm2", "property": "electric field gradients and quadrupole couplings", "method": {"name": "r²SCAN", "program": "our DFT code", "known_error": "These runs use's own PAW data, which differ from the ground state's."}, "notes": ["The gradients are for atoms at rest. Vzz is the tensor's principal value of largest size. A coupling is the size of eQVzz/h, for the isotope's tabulated quadrupole moment Q (Stone, IAEA, INDC(NDS)-0833, 2021). A site's number counts its element's sites in the structure's order.", "Spin–orbit coupling is left out, which can move the gradients at and beside Ir. In our tests it moved some heavy elements' by next to nothing, and Bi's in Bi₂Se₃ by over half."], "caution": "Some of these results are doubtful; see the notes after them.", "structure": {"cell": {"a": 6.87, "b": 4.154, "c": 9.654}, "sites": [["Sc", "2a", 0, 0, 0], ["Sc", "2b", 0.5, 0, 0.1432], ["Ir", "2a", 0, 0, 0.2813], ["Pd", "2b", 0.5, 0, 0.862], ["Al", "4c", 0.1965, 0, 0.7146], ["Al", "4c", 0.3004, 0, 0.4295]], "relaxed_in": "r²SCAN", "starting_structure": "a calculated one from the Open Quantum Materials Database"}, "values": {"sites": {"Sc1": {"Vzz_1e21_V_per_m2": -5.31, "asymmetry": 0.68, "isotope": "45Sc", "quadrupole_coupling_size_MHz": 28.2, "highest_NQR_line_MHz": 5.76}, "Sc2": {"Vzz_1e21_V_per_m2": -3.27, "asymmetry": 0.9, "isotope": "45Sc", "quadrupole_coupling_size_MHz": 17.4, "highest_NQR_line_MHz": 3.4}, "Ir": {"Vzz_1e21_V_per_m2": -8.2, "asymmetry": 0.8, "Vzz_axis": "along b", "isotope": "191Ir", "quadrupole_coupling_size_MHz": 162, "highest_NQR_line_MHz": 89.2}, "Pd": {"Vzz_1e21_V_per_m2": 3.75, "asymmetry": 0.62, "isotope": "105Pd", "quadrupole_coupling_size_MHz": 59.8, "highest_NQR_line_MHz": 16.8}, "Al1": {"Vzz_1e21_V_per_m2": 2.24, "asymmetry": 0.3, "isotope": "27Al", "quadrupole_coupling_size_MHz": 7.96, "highest_NQR_line_MHz": 2.35}, "Al2": {"Vzz_1e21_V_per_m2": -1.61, "asymmetry": 0.94, "isotope": "27Al", "quadrupole_coupling_size_MHz": 5.7, "highest_NQR_line_MHz": 1.52}}}, "ground_state": {"method": "r²SCAN", "program": "our DFT code", "energy_above_hull_meV_per_atom": 40, "magnetic_order": "none"}, "notes_on_the_results": {"notes": ["By Löwdin's projections in our DFT code, Ir's d orbitals hold 8.21 electrons, and dxy + dx²−y² − (dxz + dyz)/2 − dz² is −0.02, with z along the axis of Vzz. These counts move charge from anions to cations, so they compare only between sites with like neighbours, and to about 0.03 electron. A positive imbalance makes Vzz more positive, but uneven p orbitals, which aren't counted, often outweigh it.", "The gradient at Pd is what is left of large parts that cancel. In our repeats of gradients over 0.3 × 10²¹ V/m² that passed our other checks, our DFT code's and VASP's sizes differed by over a quarter at 3 of 36 sites of Pd.", "The gradient at Ir is less sure than the known error says.", "At Sc1, Sc2, Pd, Al1 and Al2, a coarser mesh of k-points may change the gradient by up to a quarter, or by 0.04 × 10²¹ V/m² where it is small.", "Where the asymmetry is near 1, Vzz's sign and axis say little."]}, "run_times": {"this_property": ["Our DFT code, r²SCAN single point with electric field gradients (8 atoms, 2,880 k-points): 60 s on 4 vCPUs (Intel Xeon).", "Our DFT code, r²SCAN single point with electric field gradients on a coarser k-mesh as a check (8 atoms, 1,350 k-points): 90 s on 4 vCPUs (Intel Xeon).", "Our DFT code, r²SCAN single point (8 atoms, 600 k-points): 32 s on 4 vCPUs (AMD EPYC).", "Together these used 12 vCPU-minutes."]}}